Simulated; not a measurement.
{"formula": "MgV2O2F6", "space_group": "P1", "property": "lattice thermal conductivity", "of": {"temperature_K": 600}, "method": {"name": "the phonons' Boltzmann equation with three-phonon, four-phonon and isotope scattering but none by spins, and wave-like tunnelling between branches, on forces from r²SCAN+U", "program": "The DFT code, phono3py 4.13 and FourPhonon 1.3, with our own scripts for the force constants", "known_error": "In our test of r²SCAN near 300 K on 7 crystals with such strongly damped phonons, it was typically a factor of 1.4 from the measured value, and mostly too low. None of those was a metal or a magnet, or held hydrogen."}, "notes": ["The crystal is taken as perfectly ordered, and any mixing of its elements on one kind of site, as in a solid solution, would usually lower the conductivity, and greatly if their masses differ widely.", "The conductivity is a mean over directions, for the perfect lattice as it is at 0 K, whether or not that survives to this temperature.", "The force constants were fitted to the forces in 296 randomly displaced supercells, with Born charges found by perturbation theory with PBEsol+U, on the crystal as relaxed in that, with a U of 2.4 eV on V.", "The forces are those of the ferromagnetic state that was calculated, at 0 K. Heat that the spins carry is left out, and so is their scattering of phonons. That scattering would lower the lattice's part, above all where the spins are disordered. In our test at 300 K, MnF₂, MnO and MnTe, and NiO and Fe₂O₃ with a U, came out at 0.7 to 1.4 times their measured conductivities, but Cr₂O₃ at 3.4 times.", "The strongest bonds set the cubic forces' share, which says little of a loosely held atom.", "The carriers' medians are weighted by the heat that each mode carries, and that of the free path needn't be the product of the other two. These medians follow whichever modes still carry the heat, so more scattering can raise them.", "Branches are counted from the lowest at each wavevector.", "The phonons' mesh has 891 wavevectors, and a listed mode's share of the heat is that of all its equivalent wavevectors together. The modes nearest Γ also stand for the longer waves that the mesh misses, so their shares, and those of the lowest frequencies, depend on the mesh. The four-phonon rates are sampled at random, so the lifetime and share of a mode that is scattered mostly that way can be far off.", "Tunnelling between branches is in the conductivity, and is left out of the shares of the heat and of the medians.", "An element's sites are numbered in the order in which the structure lists them.", "The heat capacity and the diffusivity too are the vibrations' alone.", "Wavevectors q are in the reciprocal axes of the conventional cell.", "The remaining notes are on the crystal's structure and ground state.", "In our tests on five chlorides and bromides, the gap in r²SCAN with a U was up to 1.5 eV too narrow. We have tested no fluoride, whose gap may be several eV too narrow.", "r²SCAN+U can choose the wrong magnetic order, or give one to a crystal that really has none.", "A U can give moments to a compound with one d electron that really has none, as it does the metal SrVO₃, and VO₂, whose ions really pair."], "caution": "Some of these results are doubtful; see the notes after them.", "structure": {"cell": {"a": 5.209, "b": 5.329, "c": 5.935, "alpha": 64.81, "beta": 88.24, "gamma": 87.64}, "sites": [["Mg", "1a", 0, 0, 0], ["V", "1a", 0.3053, 0.0423, 0.4454], ["V", "1a", 0.7889, 0.498, 0.435], ["O", "1a", 0.5473, 0.2232, 0.4561], ["O", "1a", 1.043, 0.3281, 0.3895], ["F", "1a", -0.0245, 0.8328, 0.3881], ["F", "1a", 0.1847, 0.8766, 0.7798], ["F", "1a", 0.3009, 0.1269, 0.1005], ["F", "1a", 0.4818, 0.6966, 0.5032], ["F", "1a", 0.7285, 0.731, 0.0929], ["F", "1a", 0.8267, 0.3346, 0.7902]], "relaxed_in": "r²SCAN+U (U = 1 eV on V)", "starting_structure": "a calculated one from the Materials Project"}, "values": {"conductivity_W_per_m_K": 1.9, "conductivity_by_axis_W_per_m_K": {"a": 2.2, "b": 2.3, "c": 1.5}, "principal_conductivities_W_per_m_K": [1.4, 2.1, 2.4], "isotopically_pure_conductivity_W_per_m_K": 1.9, "conductivity_in_100_nm_grains_W_per_m_K": 1.8, "conductivity_by_axis_within_one_100_nm_grain_W_per_m_K": {"a": 2.0, "b": 2.0, "c": 1.3}, "frequency_below_which_heat_is_carried_in_100_nm_grains_cm-1": {"50%": 64, "90%": 356}, "percent_of_heat_by_the_lowest_three_branches_in_100_nm_grains": 70, "lattice_thermal_diffusivity_mm2_per_s": 0.68, "isochoric_heat_capacity_MJ_per_m3_K": 2.85, "heat_carriers": {"median_free_path_nm": 5.8, "median_speed_km_per_s": 2.6, "median_lifetime_ps": 2.0, "percent_of_heat_capacity_that_carries_half_the_heat": 1.1}, "frequency_below_which_heat_is_carried_cm-1": {"50%": 58, "90%": 320}, "percent_of_heat_by_frequency_cm-1": {"0 to 100": 73, "100 to 200": 11, "200 to 300": 5, "300 to 400": 3, "400 to 500": 1, "500 to 600": 3, "over 600": 4}, "percent_of_heat_by_branch": {"1": 26, "2": 29, "3": 18, "4": 4, "5": 1, "6": 2, "7 to 33": 19}, "modes_that_carry_the_most_heat": [{"branch": 2, "at": "q = (0, 0, 1/9)", "equivalent_wavevectors": 2, "frequency_cm-1": 18, "speed_km_per_s": 2.8, "lifetime_ps": 35, "percent_of_heat": 2.3}, {"branch": 1, "at": "q = (1/11, 0, 0)", "equivalent_wavevectors": 2, "frequency_cm-1": 14, "speed_km_per_s": 2.6, "lifetime_ps": 43, "percent_of_heat": 2.2}, {"branch": 1, "at": "q = (0, 0, 1/9)", "equivalent_wavevectors": 2, "frequency_cm-1": 17, "speed_km_per_s": 2.5, "lifetime_ps": 32, "percent_of_heat": 1.8}, {"branch": 3, "at": "q = (1/11, 0, 0)", "equivalent_wavevectors": 2, "frequency_cm-1": 30, "speed_km_per_s": 5.8, "lifetime_ps": 6.3, "percent_of_heat": 1.6}, {"branch": 3, "at": "q = (0, 1/9, 0)", "equivalent_wavevectors": 2, "frequency_cm-1": 41, "speed_km_per_s": 5.6, "lifetime_ps": 4.9, "percent_of_heat": 1.4}, {"branch": 3, "at": "q = (0, 1/9, 1/9)", "equivalent_wavevectors": 2, "frequency_cm-1": 42, "speed_km_per_s": 5.4, "lifetime_ps": 4.9, "percent_of_heat": 1.3}, {"branch": 2, "at": "q = (1/11, 1/9, 0)", "equivalent_wavevectors": 2, "frequency_cm-1": 29, "speed_km_per_s": 3.2, "lifetime_ps": 15, "percent_of_heat": 1.2}, {"branch": 2, "at": "q = (0, 1/9, 1/9)", "equivalent_wavevectors": 2, "frequency_cm-1": 33, "speed_km_per_s": 4.4, "lifetime_ps": 6.4, "percent_of_heat": 1.2}], "heat_capacity_weighted_anharmonic_linewidth_percent_of_frequency": 6.6, "cubic_forces_at_classical_thermal_displacements_percent_of_harmonic": 26, "four_phonon_percent_of_heat_carrying_phonons_scattering": 22, "tunnelling_percent_of_conductivity": 32}, "ground_state": {"method": "r²SCAN+U", "program": "dft", "energy_above_hull_meV_per_atom": 73, "magnetic_order": "ferromagnetic", "kind_of_order_is_decided_in_this_method": false}, "notes_on_the_results": {"notes": ["The direction of the lowest principal value lies 1° from the normal to a and b.", "The conductivity would be 21% higher without four-phonon scattering, and 1% lower in the relaxation-time approximation.", "Our own correction for the longest sound waves, which phono3py's mesh samples poorly, gives 8% of the conductivity.", "The grains' walls are taken to scatter every phonon. The conductivity in grains includes 0.63 W/(m K) of tunnelling, which was calculated again with the walls' scattering added to the modes' widths. The values by axis within one grain include tunnelling.", "Tunnelling isn't calculated again for the mean values without four-phonon scattering and with one isotope of each element, but is held at 0.62 W/(m K).", "By the fitted force constants, the lowest optical mode at Γ is 90 cm⁻¹, with 65% of its kinetic energy on F (23% on F4 and 13% on F1) and 32% on O (19% on O2 and 13% on O1); and the lowest mode of the waves that double the cell, at q = (1/2, 0, 1/2), is 16 cm⁻¹, with 52% of its kinetic energy on F (12% on F3 and 10% on F4), 21% on V (14% on V1), 15% on Mg and 12% on O (12% on O1). Under 40 cm⁻¹ the fit can be off by tens of cm⁻¹, and can hide a weak instability. A mode can be low because its atoms are heavy, so these shares needn't show which atom is held most loosely.", "At 600 K its phonons are strongly damped. Heat then also shifts their frequencies, which is left out, and can change the value by a third or more.", "In its harmonic spectrum, by frozen waves, a mode at Γ or on the zone's boundary is too soft, beside the calculation's noise, to be sure of its frequency or that it's real.", "The remaining notes are on the crystal's structure and ground state.", "The crystal's relaxation moved far from the starting structure.", "Another structure of this formula, one from the Materials Project in space group P1 too but with its atoms arranged differently, lies 11 meV per atom below the crystal.", "The magnetic order is undecided, since the lowest states are too close to rank with confidence."]}, "run_times": {"this_property": ["Drawing of randomly displaced supercells: 3 s on 4 vCPUs (AMD EPYC).", "r²SCAN+U single point, 294 runs (spin-polarised): from 9 s (33 atoms, 18 k-points) to 2.0 min (55 atoms, 12 k-points) on 16 vCPUs, summing to 2.5 h.", "r²SCAN+U single point, 6 runs (33 atoms, 9 k-points, spin-polarised): 38 to 45 s each on 4 vCPUs (Intel Xeon), summing to 4.3 min.", "PBEsol+U single point, 4 runs (11 atoms, spin-polarised): from 11 s (36 k-points, light settings) to 24 s (72 k-points) on 4 vCPUs (Intel Xeon), summing to 69 s.", "PBEsol+U single point (11 atoms, 252 k-points, spin-polarised): 27 s on 16 vCPUs (Intel Xeon).", "PBEsol+U search for the lowest filling of the orbitals, 2 runs (11 atoms, 3×3×3 k-mesh, spin-polarised, light settings): 13 to 40 s each on 4 vCPUs (Intel Xeon).", "PBEsol+U relaxation (11 atoms, 72 k-points, spin-polarised, 7 steps): 15 s on 16 vCPUs (Intel Xeon).", "PBEsol+U single point with band energies, 3 runs (11 atoms, 252 k-points, spin-polarised): from 22 s (bands at 15 k-points) to 32 s (bands at 205 k-points) on 16 vCPUs (Intel Xeon), summing to 80 s.", "PBEsol+U DFPT permittivity and Born charges with their ground state (11 atoms, 150 k-points, further k-points of its own for the field's response, spin-polarised): 91 s on 16 vCPUs (Intel Xeon).", "phono3py and FourPhonon, phonon Boltzmann transport with three-phonon scattering and randomly sampled four-phonon processes, after a fit of force constants to given forces (11 atoms, 891 three-phonon q-points): 17 min on 16 vCPUs (AMD EPYC).", "Together these used 45 vCPU-hours."]}}